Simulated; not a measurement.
{"formula": "NaAlNb(PO4)3", "space_group": "R3c", "property": "effective masses", "method": {"name": "r²SCAN without spin–orbit coupling or phonons, as the bare bands' conductivity masses, averaged over each edge's carriers at 300 K", "program": "The DFT code and BoltzTraP2 26.3.1"}, "notes": ["A carrier's mass is the harmonic mean over directions.", "The distance to the next band is the least at one k-point, among the states within 0.1 eV of the edge.", "The remaining notes are on the crystal's structure and ground state.", "In a wide-gap oxide of Ti, V, Nb, Ta, Mo or W, the gap in r²SCAN is typically 0 to 15% below the measured edge of absorption, by our tests."], "caution": "Some of these results are doubtful; see the notes after them.", "structure": {"cell": {"a": 8.508, "c": 21.783}, "sites": [["Na", "6a", 0, 0, -0.0015], ["Al", "6a", 0, 0, 0.1385], ["Nb", "6a", 0, 0, 0.3514], ["P", "18b", 0.0154, 0.2933, 0.2414], ["O", "18b", 0.0213, 0.1962, 0.9054], ["O", "18b", 0.0292, 0.1982, 0.1853], ["O", "18b", 0.1553, 0.4722, 0.967], ["O", "18b", 0.1795, 0.4788, 0.2491]], "relaxed_in": "r²SCAN", "starting_structure": "a calculated one from the Materials Project"}, "values": {"electron_mass_mₑ": 5.4, "electron_masses_by_direction_mₑ": {"in the ab plane": 5.5, "along c": 5.2}, "electron_density_of_states_mass_mₑ": 6.2, "effective_density_of_conduction_states_at_300_K_per_cm3": 3.9e+20, "conduction_bottom_at": "Γ", "distance_to_the_next_conduction_band_eV": 0.05, "hole_mass_mₑ": 2.1, "hole_masses_by_direction_mₑ": {"in the ab plane": 1.6, "along c": 5.5}, "hole_density_of_states_mass_mₑ": 2.3, "effective_density_of_valence_states_at_300_K_per_cm3": 8.6e+19, "valence_top_at": "Γ", "distance_to_the_next_valence_band_eV": 0.09}, "ground_state": {"method": "r²SCAN", "program": "dft", "energy_above_hull_meV_per_atom": 0, "magnetic_order": "none"}, "notes_on_the_results": {"on_the_method": {"known_error": "We have no test on bands as narrow as its electrons', whose masses depend strongly on the functional, and whose real carriers often hop as small polarons, while in our tests the holes' masses of nine semiconductors were 13% off HSE06's."}}, "run_times": {"this_property": ["r²SCAN single point with band energies, 5 runs (36 atoms, 3×3×3 k-mesh): from 17 s (bands at 19 k-points) to 93 s (bands at 320 k-points) on 16 vCPUs (Intel Xeon), summing to 5.4 min.", "BoltzTraP2, band interpolation and Boltzmann transport (36 atoms, 10 bands, 228 irreducible k-points): 5 s on 4 vCPUs (AMD EPYC).", "Together these used 87 vCPU-minutes."]}}